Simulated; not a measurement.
{"formula": "Na5CuO2Se", "space_group": "P4/mmm", "property": "band gap under pressure", "method": {"name": "r²SCAN, from cells of slightly less and more volume with the shape and atoms relaxed, at 0 K", "program": "dft", "known_error": "In our tests of r²SCAN on nine mostly stiff crystals without moments, the gap's dE/d ln V was on average 1.0 eV from the measured one and its dE/dP 7 meV per GPa, though a soft crystal's error per GPa can be many times that."}, "notes": ["The remaining notes are on the crystal's structure and ground state.", "r²SCAN puts Cu's and Ag's filled d levels too high, so such a compound's gap is typically 0.6 to 1.1 eV too narrow, and can close."], "structure": {"cell": {"a": 4.581, "c": 8.166}, "sites": [["Na", "1a", 0, 0, 0], ["Na", "4i", 0, 0.5, 0.2463], ["Cu", "1b", 0, 0, 0.5], ["O", "2g", 0, 0, 0.2816], ["Se", "1c", 0.5, 0.5, 0]], "relaxed_in": "r²SCAN", "starting_structure": "a calculated one, made by putting other elements into a structure from the Materials Project or the Crystallography Open Database and relaxing it with the learned potential PET-OMat"}, "values": {"gap_slope_with_pressure_meV_per_GPa": 63.1, "gap_slope_with_log_volume_eV": -2.47, "least_direct_gap_slope_with_log_volume_eV": -2.85, "hydrostatic_bulk_modulus_GPa": 39.1}, "ground_state": {"method": "r²SCAN", "program": "dft", "energy_above_hull_meV_per_atom": 0, "band_gap_eV": 1.93, "magnetic_order": "none"}, "notes_on_the_results": {"notes": ["With 2% less and more volume (steps of 0.02 in ln V), and the shape and atoms relaxed, the pressure changes by +0.82 and −0.75 GPa, which is a bulk modulus of 39.1 GPa. Each 1% of volume changes a by 0.39% and c by 0.22%.", "The r²SCAN gap changes by +49 meV when squeezed and by −50 meV when stretched, so dE/d ln V is −2.47 eV and dE/dP is 63.1 meV per GPa.", "The least direct gap changes by +57 meV when squeezed and by −57 meV when stretched, so its dE/d ln V is −2.85 eV and its dE/dP is 72.9 meV per GPa."]}, "run_times": {"this_property": ["r²SCAN relaxation in a fixed cell, 5 runs (9 atoms, 216 k-points): from 12 s (1 step) to 24 s (4 steps) on 4 vCPUs (Intel Xeon), summing to 90 s.", "r²SCAN single point with band energies, 3 runs (9 atoms, 75 k-points): from 10 s (bands at 25 k-points) to 11 s (bands at 31 k-points) on 4 vCPUs (Intel Xeon), summing to 32 s.", "Together these used 8.1 vCPU-minutes."]}}